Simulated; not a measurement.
{"series": "A free film of θ (C2/m) Al2O3 with (-201) faces, at its crystal's own lattice, bare", "what_changes": "the thickness", "about": "These values are gathered from the members' own records, and the series may have further members that aren't given here. A pair of members is compared in the methods that have both. The methods disagree on it if two put it in opposite orders, each by more than any stated margin, and it's otherwise too close to tell if one is within that margin. Signs are counted likewise. A percentage is null where the mean size is within the margin. Agreement between methods doesn't show that they're right.", "quantities": [{"quantity": "the mean surface energy of its two faces, in J/m²", "methods_and_checks": ["Single points, in VASP unless another code is named, on r²SCAN+rVV10 structures that the learned potential PET-MAD searched, at 0 K with static nuclei. One-shot HSE06 is HSE06's energy and levels on r²SCAN+rVV10's orbitals, without self-consistency. r²SCAN+rVV10's bare surface energies, as means over Wulff shapes, against 17 measured on oxides, nearly all by calorimetry on powders: 28% off on average (our mark is 25%), and 7 are too large in size; the changes between them are 79% off (mark 50%), and 37 of 49 go the right way. This missed our marks. The measurements disagree too: monoclinic ZrO2 has 3.45 J/m² by its heat of solution (Radha et al., 2009), and 1.93 by that of adsorbing water (Drazin and Castro, 2015). r²SCAN+rVV10's shifts of the outer atoms, against 18 from diffraction on TiO2, Al2O3, MgO and ZnO: 64% off on average (our mark is 40%), and 12 are too large in size; 16 of 18 have the right sign. This missed our marks. A search with twice the effort, from another seed, found a lower form, by over 0.02 J/m², in 0 of 40 bare films that keep their phase. The largest gain was 0.00 J/m², or 0% of their mean surface energy. The records give the forms so found, but a film with no such start may have missed as much."], "members": [{"member": "2 layers", "note": "It has left its phase, as it was cut."}, {"member": "4 layers", "note": "It narrowly fails our marks itself, but is counted as keeping its phase, since it has a thicker film's faces.", "r²SCAN+rVV10": 1.67, "r²SCAN": 1.463, "PBEsol": 1.331, "LDA": 1.49, "one-shot HSE06": 1.294, "HSE06": 1.291}, {"member": "6 layers", "r²SCAN+rVV10": 1.628, "r²SCAN": 1.421, "PBEsol": 1.29, "LDA": 1.451, "one-shot HSE06": 1.257, "HSE06": 1.254}, {"member": "8 layers", "r²SCAN+rVV10": 1.636, "r²SCAN": 1.428, "PBEsol": 1.297, "LDA": 1.457, "one-shot HSE06": 1.263}, {"member": "10 layers", "r²SCAN+rVV10": 1.635, "r²SCAN": 1.426, "PBEsol": 1.297, "LDA": 1.455, "one-shot HSE06": 1.262}], "agreement": {"margin": 0.02, "all methods": {"on_each_member's_sign": {"agree": 4, "disagree": 0}, "on_each_pair's_order": {"agree": 3, "disagree": 0, "too_close_to_tell": 3}}, "r²SCAN against r²SCAN+rVV10": {"on_each_member's_sign": {"agree": 4, "disagree": 0}, "on_each_pair's_order": {"agree": 3, "disagree": 0, "too_close_to_tell": 3}, "mean_difference": -0.208, "mean_absolute_difference_as_percent_of_the_mean_size": 12.7, "mean_absolute_difference_in_changes_between_members_as_percent_of_their_mean_size": 5.5}, "PBEsol against r²SCAN+rVV10": {"on_each_member's_sign": {"agree": 4, "disagree": 0}, "on_each_pair's_order": {"agree": 3, "disagree": 0, "too_close_to_tell": 3}, "mean_difference": -0.338, "mean_absolute_difference_as_percent_of_the_mean_size": 20.6, "mean_absolute_difference_in_changes_between_members_as_percent_of_their_mean_size": 3.1}, "LDA against r²SCAN+rVV10": {"on_each_member's_sign": {"agree": 4, "disagree": 0}, "on_each_pair's_order": {"agree": 3, "disagree": 0, "too_close_to_tell": 3}, "mean_difference": -0.179, "mean_absolute_difference_as_percent_of_the_mean_size": 10.9, "mean_absolute_difference_in_changes_between_members_as_percent_of_their_mean_size": 7.9}, "one-shot HSE06 against r²SCAN+rVV10": {"on_each_member's_sign": {"agree": 4, "disagree": 0}, "on_each_pair's_order": {"agree": 3, "disagree": 0, "too_close_to_tell": 3}, "mean_difference": -0.373, "mean_absolute_difference_as_percent_of_the_mean_size": 22.7, "mean_absolute_difference_in_changes_between_members_as_percent_of_their_mean_size": 11.8}, "HSE06 against r²SCAN+rVV10": {"on_each_member's_sign": {"agree": 2, "disagree": 0}, "on_each_pair's_order": {"agree": 1, "disagree": 0}, "mean_difference": -0.376, "mean_absolute_difference_as_percent_of_the_mean_size": 22.8, "mean_absolute_difference_in_changes_between_members_as_percent_of_their_mean_size": 11.9}}}, {"quantity": "the film's energy over the compound's usual crystal, in meV per cation", "methods_and_checks": ["Single points, in VASP unless another code is named, on r²SCAN+rVV10 structures that the learned potential PET-MAD searched, at 0 K with static nuclei. One-shot HSE06 is HSE06's energy and levels on r²SCAN+rVV10's orbitals, without self-consistency. r²SCAN+rVV10's bare surface energies, as means over Wulff shapes, against 17 measured on oxides, nearly all by calorimetry on powders: 28% off on average (our mark is 25%), and 7 are too large in size; the changes between them are 79% off (mark 50%), and 37 of 49 go the right way. This missed our marks. The measurements disagree too: monoclinic ZrO2 has 3.45 J/m² by its heat of solution (Radha et al., 2009), and 1.93 by that of adsorbing water (Drazin and Castro, 2015). r²SCAN+rVV10's shifts of the outer atoms, against 18 from diffraction on TiO2, Al2O3, MgO and ZnO: 64% off on average (our mark is 40%), and 12 are too large in size; 16 of 18 have the right sign. This missed our marks. A search with twice the effort, from another seed, found a lower form, by over 0.02 J/m², in 0 of 40 bare films that keep their phase. The largest gain was 0.00 J/m², or 0% of their mean surface energy. The records give the forms so found, but a film with no such start may have missed as much."], "members": [{"member": "2 layers", "note": "It has left its phase, as it was cut.", "r²SCAN+rVV10": 872.2, "r²SCAN": 723.4, "PBEsol": 713.0, "LDA": 872.7, "one-shot HSE06": 611.7, "HSE06": 610.2}, {"member": "4 layers", "note": "It narrowly fails our marks itself, but is counted as keeping its phase, since it has a thicker film's faces.", "r²SCAN+rVV10": 612.3, "r²SCAN": 523.9, "PBEsol": 521.5, "LDA": 605.7, "one-shot HSE06": 460.2, "HSE06": 458.8}, {"member": "6 layers", "r²SCAN+rVV10": 424.9, "r²SCAN": 358.3, "PBEsol": 370.4, "LDA": 438.0, "one-shot HSE06": 313.8, "HSE06": 313.0}, {"member": "8 layers", "r²SCAN+rVV10": 339.2, "r²SCAN": 283.5, "PBEsol": 302.7, "LDA": 361.4, "one-shot HSE06": 247.6}, {"member": "10 layers", "r²SCAN+rVV10": 286.6, "r²SCAN": 237.6, "PBEsol": 261.1, "LDA": 314.4, "one-shot HSE06": 207.0}], "agreement": {"margin": 3.0, "all methods": {"on_each_member's_sign": {"agree": 5, "disagree": 0}, "on_each_pair's_order": {"agree": 10, "disagree": 0}}, "r²SCAN against r²SCAN+rVV10": {"on_each_member's_sign": {"agree": 5, "disagree": 0}, "on_each_pair's_order": {"agree": 10, "disagree": 0}, "mean_difference": -81.7, "mean_absolute_difference_as_percent_of_the_mean_size": 16.1, "mean_absolute_difference_in_changes_between_members_as_percent_of_their_mean_size": 16.1}, "PBEsol against r²SCAN+rVV10": {"on_each_member's_sign": {"agree": 5, "disagree": 0}, "on_each_pair's_order": {"agree": 10, "disagree": 0}, "mean_difference": -73.3, "mean_absolute_difference_as_percent_of_the_mean_size": 14.5, "mean_absolute_difference_in_changes_between_members_as_percent_of_their_mean_size": 22.3}, "LDA against r²SCAN+rVV10": {"on_each_member's_sign": {"agree": 5, "disagree": 0}, "on_each_pair's_order": {"agree": 10, "disagree": 0}, "mean_difference": 11.4, "mean_absolute_difference_as_percent_of_the_mean_size": 2.8, "mean_absolute_difference_in_changes_between_members_as_percent_of_their_mean_size": 6.3}, "one-shot HSE06 against r²SCAN+rVV10": {"on_each_member's_sign": {"agree": 5, "disagree": 0}, "on_each_pair's_order": {"agree": 10, "disagree": 0}, "mean_difference": -139.0, "mean_absolute_difference_as_percent_of_the_mean_size": 27.4, "mean_absolute_difference_in_changes_between_members_as_percent_of_their_mean_size": 29.2}, "HSE06 against r²SCAN+rVV10": {"on_each_member's_sign": {"agree": 3, "disagree": 0}, "on_each_pair's_order": {"agree": 3, "disagree": 0}, "mean_difference": -176.0, "mean_absolute_difference_as_percent_of_the_mean_size": 27.6, "mean_absolute_difference_in_changes_between_members_as_percent_of_their_mean_size": 33.6}}}, {"quantity": "the film's gap, in eV", "methods_and_checks": ["Single points, in VASP unless another code is named, on r²SCAN+rVV10 structures that the learned potential PET-MAD searched, at 0 K with static nuclei. One-shot HSE06 is HSE06's energy and levels on r²SCAN+rVV10's orbitals, without self-consistency. The crystals' ionisation energies in HSE06, one-shot or self-consistent, against 9 from photoemission on oxides and GaN: 7% off on average (our mark is 10%), and 3 are too large in size; the changes between them are 71% off (mark 50%), and 24 of 27 go the right way. This missed our marks. A search with twice the effort, from another seed, found a lower form, by over 0.02 J/m², in 0 of 40 bare films that keep their phase. The largest gain was 0.00 J/m², or 0% of their mean surface energy. The records give the forms so found, but a film with no such start may have missed as much. One-shot gaps are wider than self-consistent ones by 10% in TiO2, 32% in CeO2, and within 5% of them in our other compounds that had both."], "members": [{"member": "2 layers", "note": "It has left its phase, as it was cut.", "r²SCAN+rVV10": 4.45, "one-shot HSE06": 5.46, "HSE06": 5.47}, {"member": "4 layers", "note": "It narrowly fails our marks itself, but is counted as keeping its phase, since it has a thicker film's faces.", "r²SCAN+rVV10": 4.94, "one-shot HSE06": 6.06, "HSE06": 6.1}, {"member": "6 layers", "r²SCAN+rVV10": 5.08, "one-shot HSE06": 6.14, "HSE06": 6.19}, {"member": "8 layers", "r²SCAN+rVV10": 5.1, "one-shot HSE06": 6.16}, {"member": "10 layers", "r²SCAN+rVV10": 5.11, "one-shot HSE06": 6.17}], "agreement": {"margin": 0.05, "all methods": {"on_each_member's_sign": {"agree": 5, "disagree": 0}, "on_each_pair's_order": {"agree": 7, "disagree": 0, "too_close_to_tell": 3}}, "one-shot HSE06 against r²SCAN+rVV10": {"on_each_member's_sign": {"agree": 5, "disagree": 0}, "on_each_pair's_order": {"agree": 7, "disagree": 0, "too_close_to_tell": 3}, "mean_difference": 1.06, "mean_absolute_difference_as_percent_of_the_mean_size": 21.5, "mean_absolute_difference_in_changes_between_members_as_percent_of_their_mean_size": 14.9}, "HSE06 against r²SCAN+rVV10": {"on_each_member's_sign": {"agree": 3, "disagree": 0}, "on_each_pair's_order": {"agree": 3, "disagree": 0}, "mean_difference": 1.1, "mean_absolute_difference_as_percent_of_the_mean_size": 22.7, "mean_absolute_difference_in_changes_between_members_as_percent_of_their_mean_size": 22.2}}}, {"quantity": "the crystal's ionisation energy through the film's faces, as their mean, in eV", "methods_and_checks": ["Single points, in VASP unless another code is named, on r²SCAN+rVV10 structures that the learned potential PET-MAD searched, at 0 K with static nuclei. One-shot HSE06 is HSE06's energy and levels on r²SCAN+rVV10's orbitals, without self-consistency. The crystals' ionisation energies in HSE06, one-shot or self-consistent, against 9 from photoemission on oxides and GaN: 7% off on average (our mark is 10%), and 3 are too large in size; the changes between them are 71% off (mark 50%), and 24 of 27 go the right way. This missed our marks. A search with twice the effort, from another seed, found a lower form, by over 0.02 J/m², in 0 of 40 bare films that keep their phase. The largest gain was 0.00 J/m², or 0% of their mean surface energy. The records give the forms so found, but a film with no such start may have missed as much. One-shot gaps are wider than self-consistent ones by 10% in TiO2, 32% in CeO2, and within 5% of them in our other compounds that had both."], "members": [{"member": "2 layers", "note": "It has left its phase, as it was cut."}, {"member": "4 layers", "note": "It narrowly fails our marks itself, but is counted as keeping its phase, since it has a thicker film's faces.", "r²SCAN+rVV10": 7.88, "one-shot HSE06": 8.73, "HSE06": 8.68}, {"member": "6 layers", "r²SCAN+rVV10": 8.26, "one-shot HSE06": 9.1, "HSE06": 9.05}, {"member": "8 layers", "r²SCAN+rVV10": 8.29, "one-shot HSE06": 9.14}, {"member": "10 layers", "r²SCAN+rVV10": 8.36, "one-shot HSE06": 9.2}], "agreement": {"margin": 0.05, "all methods": {"on_each_member's_sign": {"agree": 4, "disagree": 0}, "on_each_pair's_order": {"agree": 5, "disagree": 0, "too_close_to_tell": 1}}, "one-shot HSE06 against r²SCAN+rVV10": {"on_each_member's_sign": {"agree": 4, "disagree": 0}, "on_each_pair's_order": {"agree": 5, "disagree": 0, "too_close_to_tell": 1}, "mean_difference": 0.845, "mean_absolute_difference_as_percent_of_the_mean_size": 10.3, "mean_absolute_difference_in_changes_between_members_as_percent_of_their_mean_size": 2.7}, "HSE06 against r²SCAN+rVV10": {"on_each_member's_sign": {"agree": 2, "disagree": 0}, "on_each_pair's_order": {"agree": 1, "disagree": 0}, "mean_difference": 0.795, "mean_absolute_difference_as_percent_of_the_mean_size": 9.9, "mean_absolute_difference_in_changes_between_members_as_percent_of_their_mean_size": 2.6}}}, {"quantity": "the mean surface stress, in N/m", "methods_and_checks": ["Single points, in VASP unless another code is named, on r²SCAN+rVV10 structures that the learned potential PET-MAD searched, at 0 K with static nuclei. One-shot HSE06 is HSE06's energy and levels on r²SCAN+rVV10's orbitals, without self-consistency. It hasn't been checked against measurements. A search with twice the effort, from another seed, found a lower form, by over 0.02 J/m², in 0 of 40 bare films that keep their phase. The largest gain was 0.00 J/m², or 0% of their mean surface energy. The records give the forms so found, but a film with no such start may have missed as much."], "members": [{"member": "2 layers", "note": "It has left its phase, as it was cut."}, {"member": "4 layers", "note": "It narrowly fails our marks itself, but is counted as keeping its phase, since it has a thicker film's faces.", "r²SCAN+rVV10": -3.15}, {"member": "6 layers", "r²SCAN+rVV10": -2.79}, {"member": "8 layers", "r²SCAN+rVV10": -2.91}, {"member": "10 layers", "r²SCAN+rVV10": -2.93}]}]}